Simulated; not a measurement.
{"material": "amorphous SiO₂/largely crystalline HfO₂ with an oxide layer of 50% Sc and 50% Te", "family": "dipole layers between amorphous silica and largely crystalline hafnia", "design": {"dopant": "Sc", "codopant": "Te", "share": 50}, "added_cations_1e14_per_cm2": {"Sc": 3.63, "Te": 3.63}, "method": "Learned potentials made this structure. NEP89 quenched the two films, and PET-MAD relaxed them, and then, with every mass set to 25 u, melted the middle of the stack at 5000 K, held it at 3200 K for 4.5 ps, cooled it to 1400 K in 9 ps and then to 100 K, and relaxed it. r²SCAN at 500 eV (PAW, Γ point, dipole correction) then relaxed it for up to 12 steps, towards 0.12 eV/Å. Atoms tagged 0 stayed where the potentials put them, and those tagged 2 moved as one body. The undoped stacks' and crystalline oxides' values were calculated beforehand in the DFT code, with the same PAW files. A threshold shift is the vacuum step of a blank, which is the same stack with a layer of HfO₂, less this stack's.", "check_against_measurements": "This method missed its check: for six elements, differences between mean shifts were 0.32 V off, where 0.25 was allowed and predicting no change gives 0.44. That supports a large change's direction, and not its size. The other quantities are unchecked. Measured with Sc alone, in other stacks: −0.05 V for a whole film of its oxide, with fixed charge taken out (Adachi et al., ECS Transactions 11(4), 157, 2007). No measured shift was compared for Te.", "limits": "There is no silicon channel, gate metal or fixed charge, and the layer was put at the interface by hand. The potentials have no explicit long-range electrostatics. PET-MAD's energies favour large dipoles more than r²SCAN's do, so it probably exaggerates differences between layers. The slab's free faces can set its gap. The melt's height is fixed by an assumed volume for each oxide, which the added thickness mostly repeats.", "note": "This is one small glass. Its step scatters from glass to glass by 0.6 to 1.2 V, depending on the layer, so only the mean of many is a prediction. A state's shares are as the DFT code divides it among the atoms, and another division would give other shares.", "zero_of_the_shifts": "The blank only adds HfO₂ to HfO₂, which should shift nothing, yet its vacuum step lies 0.26 ± 0.05 V from that of the stack with no layer, for an unknown cause. So the zero of these shifts is unsure by about that much, and those from the blank were mostly more negative than the measured ones.", "threshold_shift_of_all_cells_V": {"mean": -0.511, "standard_error": 0.065, "cells": 126, "mean_from_the_stack_with_no_layer": -0.248}, "r2SCAN": {"vacuum_step_hafnia_less_silica_eV": -1.591, "slab_gap_eV": 3.271, "highest_filled_state_shares": {"Si": 0.02, "O": 0.75, "Hf": 0.02, "Te": 0.21, "Sc": 0.01}, "lowest_empty_state_shares": {"Si": 0.01, "O": 0.44, "Hf": 0.08, "Te": 0.46, "Sc": 0.02}, "threshold_shift_V": -0.014, "largest_force_left_eV_per_angstrom": 0.062, "dopants": {"Sc": {"effective_coordination_number": 5.0, "oxygen_bond_angstrom": 2.091, "share_of_its_oxygens_on_Si": 0.3, "share_of_its_oxygens_on_Hf": 0.75}, "Te": {"effective_coordination_number": 3.39, "oxygen_bond_angstrom": 1.932, "share_of_its_oxygens_on_Si": 0.31, "share_of_its_oxygens_on_Hf": 0.54}}, "Si_O_Si_bridges": 41, "oxygens_on_one_Si": 14, "O_O_bonds": 0}, "structure_from_the_learned_potentials": {"cell_angstrom": [10.5, 10.5, 30.0], "elements": "Si Si O O Si O O Si O Si Si Si O O O O Si Si O O O O Si O O O O O Si O Si O O O O O Si O Si O Si O O O O O O O O O Si O Si Si Si Si O Si O O O O O Si Si O O O O O O Si O Hf O Hf O O O O O O O O O Hf O Hf Hf O O O O O O Hf Hf O Hf Hf O O O O O O Hf Hf O Hf Hf Hf O O Hf O Hf O O Hf O Hf O O Hf Hf O Hf O O O O O O Hf O O O O Hf O Hf O O Te O Sc O Te O Sc Te O O O O O O O Te Sc O Sc O O O", "tags": "0110000100011010001011010101101001010110101110000001011100011110110101012221211111212112122112121111211222211121222122222222121122211122112211111111111111111111111111", "positions_angstrom": [[4.136, 7.156, 6.585], [7.466, 10.235, 12.389], [8.264, 4.386, 11.504], [8.192, 3.64, 8.904], [0.783, 10.255, 6.237], [3.46, 0.611, 9.27], [5.888, 6.121, 8.804], [4.53, 6.209, 11.821], [10.328, 5.417, 8.182], [1.398, 2.364, 6.731], [1.23, 7.497, 6.156], [7.58, 5.508, 12.416], [8.009, 9.198, 11.225], [1.045, 3.868, 6.307], [2.294, 3.187, 9.902], [9.166, 0.664, 9.102], [3.33, 0.616, 7.662], [4.938, 7.411, 9.201], [6.035, 5.663, 12.046], [4.761, 0.127, 7.123], [4.685, 2.129, 15.788], [8.547, 0.91, 12.725], [5.347, 4.935, 7.782], [3.897, 1.745, 11.407], [4.253, 4.158, 8.691], [7.288, 9.657, 13.909], [7.31, 9.97, 7.338], [1.748, 5.859, 9.606], [9.115, 8.048, 11.377], [4.71, 5.647, 6.466], [8.134, 3.176, 10.455], [0.608, 2.029, 8.112], [0.932, 1.259, 5.602], [1.216, 1.006, 10.452], [3.703, 7.352, 8.144], [3.679, 5.003, 11.156], [5.804, 9.42, 7.407], [6.65, 2.506, 10.768], [7.339, 10.456, 18.089], [8.168, 1.87, 6.957], [10.444, 1.58, 9.577], [9.794, 10.191, 6.834], [6.023, 0.254, 11.818], [7.736, 5.105, 13.986], [3.446, 4.596, 15.185], [0.265, 6.257, 5.713], [1.03, 7.616, 7.786], [5.348, 8.243, 6.339], [2.071, 10.156, 7.256], [5.714, 8.797, 8.91], [7.937, 3.423, 7.33], [9.641, 2.549, 10.595], [8.584, 0.428, 7.581], [2.726, 1.659, 10.28], [2.927, 4.678, 9.741], [0.652, 8.712, 13.625], [6.418, 3.913, 7.153], [10.377, 4.962, 6.62], [2.784, 7.264, 5.729], [4.532, 7.424, 10.744], [10.318, 8.592, 12.268], [4.423, 2.417, 18.519], [1.148, 7.835, 17.232], [0.256, 6.779, 8.951], [5.524, 1.8, 11.771], [8.431, 6.831, 12.146], [2.973, 2.084, 7.033], [9.783, 7.525, 9.952], [0.846, 8.879, 5.386], [4.452, 8.611, 18.696], [8.918, 4.305, 6.375], [4.652, 1.417, 17.281], [3.623, 0.332, 24.55], [10.242, 7.33, 23.086], [6.109, 2.081, 22.786], [3.578, 5.676, 20.509], [6.106, 5.58, 22.793], [3.465, 6.763, 16.744], [7.597, 3.836, 20.204], [7.781, 0.648, 19.497], [1.909, 3.459, 17.127], [10.036, 7.489, 20.928], [0.857, 9.079, 22.794], [8.417, 10.36, 16.856], [0.855, 5.581, 22.799], [8.638, 8.976, 20.441], [1.111, 7.311, 14.24], [2.33, 2.081, 24.178], [0.849, 0.554, 19.461], [8.871, 3.829, 24.555], [8.832, 2.086, 22.59], [3.31, 8.927, 15.24], [9.949, 0.259, 20.923], [3.585, 2.088, 22.594], [2.004, 9.256, 19.059], [10.242, 3.83, 23.083], [3.701, 1.953, 20.447], [0.758, 0.216, 17.317], [10.04, 9.016, 16.758], [8.71, 2.299, 20.428], [6.107, 9.08, 22.791], [4.794, 5.724, 18.908], [7.488, 7.296, 20.644], [3.583, 9.078, 22.597], [3.62, 3.83, 24.552], [8.829, 5.579, 22.598], [2.328, 5.579, 24.183], [3.004, 8.794, 17.299], [7.452, 6.148, 18.285], [6.031, 7.315, 19.255], [2.328, 9.079, 24.181], [3.451, 9.148, 20.528], [8.871, 0.333, 24.545], [8.87, 7.33, 24.556], [7.577, 9.079, 24.179], [5.542, 4.447, 16.709], [10.245, 0.331, 23.078], [6.43, 3.829, 24.604], [3.58, 5.579, 22.596], [7.579, 2.081, 24.175], [3.62, 7.329, 24.551], [4.995, 0.331, 23.08], [6.432, 0.332, 24.604], [1.18, 3.829, 24.61], [0.779, 7.264, 19.285], [7.577, 5.579, 24.181], [5.987, 0.526, 17.439], [3.629, 4.832, 17.354], [1.182, 0.331, 24.604], [1.18, 7.332, 24.614], [6.429, 7.331, 24.607], [10.01, 2.14, 18.882], [10.209, 2.105, 15.417], [2.319, 0.32, 20.869], [4.992, 3.83, 23.079], [8.831, 9.076, 22.596], [4.34, 3.82, 20.971], [2.257, 5.262, 19.029], [0.857, 2.082, 22.791], [4.992, 7.328, 23.08], [4.821, 0.263, 20.878], [1.47, 1.734, 16.243], [2.286, 7.31, 20.642], [10.125, 3.824, 20.934], [5.272, 3.723, 14.861], [10.149, 5.648, 18.979], [2.884, 6.63, 14.758], [2.385, 1.17, 14.559], [7.614, 6.087, 16.414], [7.175, 8.947, 18.718], [8.679, 5.477, 20.425], [9.117, 3.646, 14.643], [1.959, 9.544, 12.988], [5.422, 2.422, 13.243], [10.338, 9.6, 14.774], [3.988, 6.75, 13.212], [8.905, 4.613, 16.343], [9.911, 8.929, 18.871], [4.818, 7.358, 20.959], [3.437, 10.281, 13.886], [8.518, 0.54, 14.671], [8.935, 7.43, 16.341], [0.676, 3.841, 18.985], [1.911, 2.328, 19.613], [3.351, 0.429, 17.132], [7.674, 2.503, 14.967]]}, "structure_after_r2SCAN": {"cell_angstrom": [10.5, 10.5, 30.0], "elements": "Si Si O O Si O O Si O Si Si Si O O O O Si Si O O O O Si O O O O O Si O Si O O O O O Si O Si O Si O O O O O O O O O Si O Si Si Si Si O Si O O O O O Si Si O O O O O O Si O Hf O Hf O O O O O O O O O Hf O Hf Hf O O O O O O Hf Hf O Hf Hf O O O O O O Hf Hf O Hf Hf Hf O O Hf O Hf O O Hf O Hf O O Hf Hf O Hf O O O O O O Hf O O O O Hf O Hf O O Te O Sc O Te O Sc Te O O O O O O O Te Sc O Sc O O O", "tags": "0110000100011010001011010101101001010110101110000001011100011110110101012221211111212112122112121111211222211121222122222222121122211122112211111111111111111111111111", "positions_angstrom": [[4.136, 7.156, 6.585], [7.646, 10.279, 12.481], [8.294, 4.411, 11.465], [8.192, 3.64, 8.904], [0.783, 10.255, 6.237], [3.46, 0.611, 9.27], [5.888, 6.121, 8.804], [4.591, 6.201, 11.847], [10.328, 5.417, 8.182], [1.398, 2.364, 6.731], [1.23, 7.497, 6.156], [7.655, 5.504, 12.435], [8.186, 9.271, 11.296], [1.045, 3.868, 6.307], [2.35, 3.167, 9.979], [9.166, 0.664, 9.102], [3.33, 0.616, 7.662], [4.938, 7.411, 9.201], [6.081, 5.64, 12.17], [4.761, 0.127, 7.123], [5.059, 2.125, 15.838], [8.739, 0.938, 12.801], [5.347, 4.935, 7.782], [3.968, 1.646, 11.423], [4.253, 4.158, 8.691], [7.521, 9.662, 13.992], [7.31, 9.97, 7.338], [1.776, 5.827, 9.599], [9.214, 8.051, 11.428], [4.71, 5.647, 6.466], [8.164, 3.179, 10.448], [0.608, 2.029, 8.112], [0.932, 1.259, 5.602], [1.23, 0.991, 10.458], [3.703, 7.352, 8.144], [3.744, 5.006, 11.163], [5.804, 9.42, 7.407], [6.699, 2.483, 10.784], [7.795, 10.439, 18.15], [8.168, 1.87, 6.957], [10.462, 1.565, 9.575], [9.794, 10.191, 6.834], [6.175, 0.271, 11.953], [7.965, 5.064, 13.972], [3.788, 4.564, 15.226], [0.265, 6.257, 5.713], [1.03, 7.616, 7.786], [5.348, 8.243, 6.339], [2.071, 10.156, 7.256], [5.714, 8.797, 8.91], [7.937, 3.423, 7.33], [9.67, 2.552, 10.587], [8.584, 0.428, 7.581], [2.756, 1.63, 10.319], [2.957, 4.664, 9.765], [0.847, 8.653, 13.651], [6.418, 3.913, 7.153], [10.377, 4.962, 6.62], [2.784, 7.264, 5.729], [4.601, 7.412, 10.762], [10.458, 8.471, 12.336], [4.841, 2.41, 18.543], [1.596, 7.808, 17.259], [0.256, 6.779, 8.951], [5.591, 1.783, 11.802], [8.432, 6.863, 12.142], [2.973, 2.084, 7.033], [9.829, 7.532, 9.982], [0.846, 8.879, 5.386], [4.932, 8.561, 18.724], [8.918, 4.305, 6.375], [5.092, 1.398, 17.314], [4.12, 0.293, 24.589], [10.74, 7.291, 23.125], [6.606, 2.041, 22.825], [4.076, 5.626, 20.544], [6.604, 5.54, 22.832], [3.891, 6.729, 16.789], [8.101, 3.796, 20.244], [8.284, 0.59, 19.566], [2.316, 3.393, 17.173], [10.532, 7.462, 20.969], [1.355, 9.039, 22.833], [8.865, 10.332, 16.915], [1.352, 5.542, 22.838], [9.12, 8.95, 20.478], [1.301, 7.287, 14.34], [2.827, 2.042, 24.217], [1.346, 0.523, 19.495], [9.369, 3.79, 24.594], [9.329, 2.046, 22.629], [3.554, 8.854, 15.246], [10.463, 0.219, 20.961], [4.082, 2.048, 22.633], [2.471, 9.213, 19.093], [10.74, 3.791, 23.122], [4.187, 1.924, 20.49], [1.215, 0.188, 17.319], [10.486, 8.978, 16.791], [9.212, 2.262, 20.474], [6.605, 9.04, 22.83], [5.26, 5.7, 18.933], [7.99, 7.254, 20.657], [4.081, 9.039, 22.636], [4.118, 3.79, 24.591], [9.327, 5.54, 22.637], [2.826, 5.54, 24.222], [3.465, 8.766, 17.345], [7.894, 6.094, 18.273], [6.513, 7.276, 19.287], [2.826, 9.039, 24.22], [3.943, 9.103, 20.558], [9.369, 0.294, 24.584], [9.367, 7.291, 24.595], [8.075, 9.039, 24.218], [5.964, 4.456, 16.695], [10.743, 0.291, 23.116], [6.927, 3.79, 24.643], [4.077, 5.54, 22.635], [8.077, 2.042, 24.214], [4.117, 7.29, 24.59], [5.493, 0.292, 23.119], [6.93, 0.293, 24.643], [1.677, 3.789, 24.649], [1.254, 7.234, 19.325], [8.075, 5.54, 24.22], [6.475, 0.581, 17.504], [4.086, 4.798, 17.399], [1.68, 0.292, 24.643], [1.677, 7.293, 24.653], [6.927, 7.291, 24.646], [10.494, 2.092, 18.912], [10.574, 2.169, 15.41], [2.818, 0.272, 20.896], [5.489, 3.79, 23.118], [9.329, 9.037, 22.635], [4.855, 3.78, 21.013], [2.747, 5.172, 19.093], [1.355, 2.043, 22.83], [5.49, 7.289, 23.119], [5.311, 0.226, 20.91], [1.815, 1.731, 16.227], [2.784, 7.269, 20.655], [10.617, 3.78, 20.974], [5.58, 3.709, 14.869], [10.635, 5.613, 19.022], [3.09, 6.615, 14.864], [2.734, 1.056, 14.591], [8.014, 6.098, 16.412], [7.622, 8.925, 18.752], [9.18, 5.435, 20.48], [9.387, 3.612, 14.594], [2.145, 9.47, 12.989], [5.453, 2.453, 13.249], [10.6, 9.609, 14.787], [4.023, 6.781, 13.215], [9.274, 4.623, 16.266], [10.367, 8.878, 18.898], [5.319, 7.318, 20.998], [3.668, 10.14, 13.844], [8.812, 0.489, 14.74], [9.36, 7.403, 16.377], [1.156, 3.794, 19.012], [2.381, 2.302, 19.705], [3.852, 0.346, 17.187], [7.995, 2.465, 15.028]]}, "run_times": ["melt and quench of 2 cells with the learned potential PET-MAD, 64 runs (166 atoms): 2,055 to 4,814 s each on 4 vCPUs (AMD EPYC, Intel Xeon).", "r²SCAN relaxation, 128 runs (166 atoms): 116 to 928 s each on 16 vCPUs (AMD EPYC, Intel Xeon).", "HSE06 single point, 4 runs (166 atoms): 445 to 542 s each on 16 vCPUs (AMD EPYC)."]}